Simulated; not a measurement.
{"formula": "TlCaPS4", "space_group": "P2_1/m", "property": "refractive index and optical absorption", "method": {"name": "r²SCAN+rVV10 by independent particles, moved to HSE06's gap, without excitons, local fields, phonons or spin–orbit coupling", "program": "dft", "known_error": "In our tests on 54 crystals with direct gaps over 1.2 eV, it missed the refractive index measured below the gap by 3% on average, while Abbe numbers were about a quarter too high, and absorption near the edge was often only half the measured."}, "notes": ["If p, d or f levels of Tl form a band edge, spin–orbit coupling mixes them, which can brighten a weak or forbidden transition, though not one that parity forbids, and can shrink the spread between polarisations.", "The onsets share the error of HSE06's gap. In our tests on 150 semiconductors to which it gave 1 to 4 eV, HSE06 missed the measured gap by 0.3 eV on average, and was up to about 1 eV too narrow in ionic ones.", "The remaining notes are on the crystal's structure and ground state.", "The gap in r²SCAN+rVV10 is typically 20 to 30% too narrow, by our tests."], "caution": "Some of these results are doubtful; see the notes after them.", "structure": {"cell": {"a": 6.442, "b": 6.535, "c": 8.452, "beta": 107.7}, "sites": [["Tl", "2e", 0.2328, 0.25, 0.4302], ["Ca", "2e", 0.2625, 0.25, 0.9482], ["P", "2e", 0.7072, 0.25, 0.8136], ["S", "2e", 0.8875, 0.25, 0.0588], ["S", "2e", 0.8961, 0.25, 0.66], ["S", "4f", 0.4976, 0.5019, 0.2296]], "relaxed_in": "r²SCAN+rVV10", "starting_structure": "a calculated one from the Alexandria database"}, "values": {"refractive_index_at_long_wavelengths": 2.32, "electronic_permittivity": 5.38, "refractive_index_at_589_nm": 2.43, "refractive_index_at_589_nm_by_polarisation": {"nearly perpendicular to the bc plane": 2.38, "along b": 2.43, "at 3° from c": 2.47}, "birefringence_at_long_wavelengths": 0.074, "birefringence_at_589_nm": 0.091, "abbe_number": 17, "onset_of_direct_absorption_at_1_per_μm_eV": 3.6, "onset_above_band_gap_eV": 0.59, "onset_of_direct_absorption_at_10_per_μm_eV": 4.22, "direct_absorption_at_589_nm_per_μm": 0, "efficiency_of_an_ideal_solar_cell_0.5_μm_thick_by_direct_absorption_percent": 1.2}, "ground_state": {"method": "r²SCAN+rVV10", "program": "dft", "energy_above_hull_meV_per_atom": 0, "magnetic_order": "none"}, "notes_on_the_results": {"notes": ["Every transition is moved up by 0.65 eV, which makes the least direct gap 3.07 eV, as in HSE06. The band gap in HSE06 is 3.01 eV, and without phonons nothing is absorbed between the two.", "The transition across r²SCAN+rVV10's least direct gap, at Γ, is weak: its Kane energy 2|p|²/m is 0.15 eV, as a mean over polarisations. The first transition at that point whose mean Kane energy is 1 eV or more lies 1.80 eV higher.", "Direct absorption that is under 1 per μm, but can still matter in a thick piece, begins at the least direct gap of 3.07 eV.", "Some polarisation reaches 1 per μm at 3.50 eV, and at 3.72 eV all of them do, a spread of 0.23 eV. The first polarisation lies along b and the last at 18° from a, 90° apart.", "Up to 10 eV, the mean ε₂, smoothed by 0.1 eV, has a peak of 8.9 at 6.1 eV.", "The mean indices, the absorption, its onsets and the efficiency are from n and k averaged over the three principal polarisations, whose permittivities are the eigenvalues of the complex tensor. The electronic permittivity is the mean of those eigenvalues in the static limit, and so needn't be the mean index squared.", "Sunlight (AM1.5G) offers 1.8 mA/cm² above the band gap of 3.01 eV, of which a film 500 nm thick on a mirror, with no reflection at its front, absorbs 0.5 by direct transitions. With only the radiative loss of a perfect absorber with that gap, a film's efficiency would be 1.2%.", "Spin–orbit coupling, which is left out, narrows the least direct gap by 0.09 eV, and may move the onsets by as much."]}, "run_times": {"this_property": ["HSE06 single point with band energies, 2 runs (14 atoms): 17 s (12 k-points, bands at 1 k-point) and 23 s (30 k-points, bands at 7 k-points) on 16 vCPUs (Intel Xeon).", "HSE06 single point with band energies (14 atoms, 30 k-points, bands at 3 k-points): 18 s on 16 vCPUs (Intel Xeon).", "r²SCAN+rVV10 single point with independent-particle optics (14 atoms, 60 k-points, 125 bands, k·p interpolation between the k-points): 1.7 min on 4 vCPUs (Intel Xeon).", "r²SCAN+rVV10 single point with independent-particle optics (14 atoms, 60 k-points, 1 k-point for the optics, 35 empty bands): 45 s on 4 vCPUs (Intel Xeon).", "Together these used 25 vCPU-minutes.", "Of these, the runs added for an absorption spectrum (methods run: r²SCAN+rVV10) used 9.7 vCPU-minutes.", "A calculation may also rest on runs that weren't added for it."]}}